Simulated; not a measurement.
{"series": "Pd adatoms on faces of Rh", "what_changes": "the face", "about": "These values are gathered from the members' own records, and the series may have further members that aren't given here. A pair of members is compared in the methods that have both. The methods disagree on it if two put it in opposite orders, each by more than any stated margin, and it's otherwise too close to tell if one is within that margin. Signs are counted likewise. A percentage is null where the mean size is within the margin. Agreement between methods doesn't show that they're right.", "quantities": [{"quantity": "barrier for hopping, in the easiest direction, in eV", "methods_and_checks": ["Plane-wave PAW in the DFT code. Sites and paths were searched on a learned potential that was corrected to each member's first method, and were converged in every semilocal one, while any hybrid's values are single points. A barrier for hopping is the highest saddle on the lowest route that was found from the adatom's lowest site to a copy of it, less that site's energy. On flat faces, mostly of metals, r²SCAN+rVV10's barriers have a median error of 26% against 87 measurements, which misses our mark of 20%."], "members": [{"member": "Rh(100)", "note": "Its own record lists a doubt.", "r²SCAN+rVV10": 0.794, "PBEsol": 0.826, "RPBE": 0.663}, {"member": "Rh(110)", "note": "Its own record lists a doubt.", "PBEsol": 0.629, "r²SCAN+rVV10": 0.561, "RPBE": 0.506}, {"member": "Rh(111)", "note": "Its own record lists a doubt.", "PBEsol": 0.131, "r²SCAN+rVV10": 0.132, "RPBE": 0.11}], "agreement": {"margin": 0.02, "all methods": {"on_each_member's_sign": {"agree": 3, "disagree": 0}, "on_each_pair's_order": {"agree": 3, "disagree": 0}}, "PBEsol against r²SCAN+rVV10": {"on_each_member's_sign": {"agree": 3, "disagree": 0}, "on_each_pair's_order": {"agree": 3, "disagree": 0}, "mean_difference": 0.033, "mean_absolute_difference_as_percent_of_the_mean_size": 6.8, "mean_absolute_difference_in_changes_between_members_as_percent_of_their_mean_size": 10.4}, "RPBE against r²SCAN+rVV10": {"on_each_member's_sign": {"agree": 3, "disagree": 0}, "on_each_pair's_order": {"agree": 3, "disagree": 0}, "mean_difference": -0.0693, "mean_absolute_difference_as_percent_of_the_mean_size": 14.0, "mean_absolute_difference_in_changes_between_members_as_percent_of_their_mean_size": 16.5}}}, {"quantity": "adsorption energy, in eV", "methods_and_checks": ["Plane-wave PAW in the DFT code. Sites and paths were searched on a learned potential that was corrected to each member's first method, and were converged in every semilocal one, while any hybrid's values are single points. An adsorption energy is from the clean slab and the free atom, and is negative where the atom binds. Against 26 measured adsorption energies of metal atoms, nearly all on metals, r²SCAN+rVV10's median error is 26% (0.53 eV; always guessing the measured median gives 15%), and it binds too strongly in 21. That misses our mark of 10%."], "members": [{"member": "Rh(100)", "note": "Its own record lists a doubt.", "r²SCAN+rVV10": -4.269, "PBEsol": -4.247, "RPBE": -3.111}, {"member": "Rh(110)", "note": "Its own record lists a doubt.", "PBEsol": -4.506, "r²SCAN+rVV10": -4.444, "RPBE": -3.268}, {"member": "Rh(111)", "note": "Its own record lists a doubt.", "PBEsol": -3.717, "r²SCAN+rVV10": -3.708, "RPBE": -2.685}], "agreement": {"margin": 0.02, "all methods": {"on_each_member's_sign": {"agree": 3, "disagree": 0}, "on_each_pair's_order": {"agree": 3, "disagree": 0}}, "PBEsol against r²SCAN+rVV10": {"on_each_member's_sign": {"agree": 3, "disagree": 0}, "on_each_pair's_order": {"agree": 3, "disagree": 0}, "mean_difference": -0.0163, "mean_absolute_difference_as_percent_of_the_mean_size": 0.7, "mean_absolute_difference_in_changes_between_members_as_percent_of_their_mean_size": 11.4}, "RPBE against r²SCAN+rVV10": {"on_each_member's_sign": {"agree": 3, "disagree": 0}, "on_each_pair's_order": {"agree": 3, "disagree": 0}, "mean_difference": 1.12, "mean_absolute_difference_as_percent_of_the_mean_size": 27.0, "mean_absolute_difference_in_changes_between_members_as_percent_of_their_mean_size": 20.8}}}]}